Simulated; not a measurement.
{"formula": "La3Au2Si3", "space_group": "Cmcm", "property": "relaxed structure and formation energy", "method": {"name": "r²SCAN", "program": "our DFT code", "known_error": "On alloys and other crystals with few anions or none in our tests, it missed measured formation enthalpies by 0.05 eV per atom and volumes by 1.5% on average. Its competing phases and elements may have used any of our builds. Put on one zero, their energies agreed within 0.13 meV per atom in nine of ten, but about one magnetic run in fifty ended in another state."}, "notes": ["A learned potential took the relaxation's first steps, and DFT finished it. No distortion of lower symmetry was looked for, except any that an order of spins or orbitals brings, so the crystal may be unstable against one.", "The values with spin–orbit coupling rest on a further run, with no atom moved. All the others leave it out. In our tests on six compounds, our DFT code and VASP differed by 0.01 eV per atom on average in the coupling's effect on the formation energy.", "The hull is built from a list of measured and predicted phases of these elements, in the same method. Most of those were relaxed by a learned potential and then loosely by DFT, which in a few left the potential's cell as it was.", "In our tests the cohesive energies of 22 transition metals missed by 0.4 eV per atom on average, and a compound carries its elements' errors in proportion.", "The states at the Fermi level are averaged over about 0.1 eV.", "A label such as La1 counts that element's sites, in the structure's order.", "The formation energy is relative to double hcp La, fcc Au and diamond Si.", "Our list of phases has no other structure of this formula, so none was compared."], "structure": {"cell": {"a": 4.37, "b": 11.271, "c": 15.72}, "sites": [["La", "4c", 0, 0.0702, 0.25], ["La", "8f", 0, 0.3562, 0.096], ["Au", "8f", 0, 0.3536, 0.615], ["Si", "4c", 0, 0.788, 0.25], ["Si", "8f", 0, 0.0737, 0.0528]], "relaxed_in": "r²SCAN", "before_relaxation": {"source": "a calculated one from the Alexandria database", "space_group": "Cmcm", "cell": {"a": 4.4, "b": 11.212, "c": 15.663}, "sites": [["La", "4c", 0, 0.0796, 0.25], ["La", "8f", 0, 0.3615, 0.0973], ["Au", "8f", 0, 0.3471, 0.614], ["Si", "4c", 0, 0.798, 0.25], ["Si", "8f", 0, 0.0742, 0.0531]]}}, "values": {"formation_energy_eV_per_atom": -0.859, "energy_above_hull_meV_per_atom": 48, "cohesive_energy_eV_per_atom": 4.94, "band_gap_eV": 0.0, "states_at_fermi_level_per_eV_per_atom": 0.8, "unenhanced_sommerfeld_coefficient_mJ_per_K2_per_mol_of_atoms": 1.88, "density_g_per_cm3": 7.68, "volume_Å3_per_atom": 24.2, "magnetic_order": "none", "formation_energy_with_spin_orbit_eV_per_atom": -0.881, "band_gap_with_spin_orbit_eV": 0.0, "states_at_fermi_level_with_spin_orbit_per_eV_per_atom": 0.79, "dimensions_of_bonding": 3, "is_polar": false, "nearest_neighbours_Å": {"Si–Si": 2.35, "Au–Si": 2.53, "La–Si": 3.1, "La–Au": 3.16}, "neighbours": {"La1": "5 Si (2 at 3.10, 1 at 3.18 and 2 at 3.29 Å), 4 Au at 3.16 Å and 6 La (2 at 4.03 and 4 at 4.06 Å)", "La2": "4 Au (2 at 3.23, 1 at 3.28 and 1 at 3.32 Å), 7 Si (1 at 3.26, 2 at 3.30 and 4 at 3.35 Å) and 3 La (1 at 4.03 and 2 at 4.06 Å)", "Au": "3 Si (2 at 2.53 and 1 at 2.66 Å) and 6 La at 3.16 to 3.32 Å", "Si1": "2 Au at 2.66 Å (106° apart) and 7 La (1 at 3.18, 2 at 3.29 and 4 at 3.35 Å)", "Si2": "1 Si at 2.35 Å, 2 Au at 2.53 Å and 6 La at 3.10 to 3.35 Å"}, "lowest_mixture_of_other_formulas": [{"formula": "LaAuSi", "space_group": "P6_3/mmc", "share_of_atoms": 0.75, "formation_energy_eV_per_atom": -0.94, "structure_is_by_analogy": true}, {"formula": "LaSi", "space_group": "Cmcm", "share_of_atoms": 0.25, "formation_energy_eV_per_atom": -0.809, "structure_is_from": "the Materials Project"}], "energy_above_that_mixture_meV_per_atom": 48}, "notes_on_the_results": {"notes": ["No lower state came from starting with parallel or opposed spins. The first, coarse run had moments, which died in the relaxation."]}, "run_times": {"relaxation_and_ground_state": ["The learned potential PET-MAD, first guess at the structure, which DFT may not use (16 atoms): 12 s on 4 vCPUs (AMD EPYC).", "Our DFT code, r²SCAN single point, 2 runs (16 atoms): 19 s (96 k-points, light settings) and 39 s (24 k-points, spin-polarised) on 4 vCPUs (AMD EPYC).", "Our DFT code, r²SCAN single point, 9 runs: from 11 s (16 atoms, 96 k-points, spin-polarised, light settings) to 33 s (32 atoms, 48 k-points, spin-polarised, light settings) on 16 vCPUs (AMD EPYC), summing to 2.7 min.", "Our DFT code, r²SCAN relaxation, 2 runs (16 atoms, 120 k-points, spin-polarised, 7 steps): 58 to 60 s each on 16 vCPUs (AMD EPYC).", "Our DFT code, r²SCAN single point with band energies (16 atoms, 120 k-points, bands at 130 k-points): 27 s on 16 vCPUs (AMD EPYC).", "Our DFT code, r²SCAN single point with density of states (16 atoms, 54 k-points, 432-point k-mesh for the density of states): 16 s on 16 vCPUs (AMD EPYC).", "Our DFT code, r²SCAN+SOC single point with density of states (16 atoms, 54 k-points, 432-point k-mesh for the density of states): 72 s on 16 vCPUs (AMD EPYC).", "Together these used 1.8 vCPU-hours."]}}